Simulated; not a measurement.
{"material": "Pt(001) on PtCoO₂(01−12) (delafossite structure)", "family": "metal films on metallic oxides", "design": {"metal": "Pt(001)", "substrate": "PtCoO2(01-12)"}, "interface": "Pt(001) on PtCoO₂(01−12) (delafossite structure)", "metal_structure": "fcc", "model": "A clean film on a clean face, at 0 K. It is strained to a common cell with at least six of its atoms to a layer, and never to a smaller one or a multiple of that, even where the two lattices match, so it usually meets the face at many different sites. The work of adhesion is the work to part them, or twice the metal's surface energy if that is less. The contact angle follows from it by the Young–Dupré equation.", "method": "r²SCAN+rVV10 with PAW at 450 eV, in the DFT code. The learned potential PET-MAD searched for the face's reconstruction and the film's placing, and DFT relaxed the lowest that it found, with the ceramic's lower half held and the film's outer layers rigid. There is no dipole correction. Each material's crystal and surface energy, and an insulator's band edges, were calculated once beforehand, and aren't among this design's timed runs.", "check_against_measurements": {"summary": "No measurement of wetting was found for these crystals, so the values are unchecked. On insulating oxides and halides, the same method's changes were 0.73 J/m² off, against 0.84 for predicting none.", "properties": {}}, "known_limit": "There is no Hubbard U, and no spin unless the metal is a magnet, so the oxide's metal ions at the cut face may be poorly described.", "work_of_adhesion_J_per_m2": 2.51, "work_to_part_J_per_m2": 2.51, "work_to_part_before_sides_relax_J_per_m2": 2.77, "work_to_part_by_PET_MAD_J_per_m2": 1.82, "contact_angle_degrees": 90, "metal_surface_energy_J_per_m2": 2.5, "ceramic_surface_energy_mean_of_both_faces_J_per_m2": 1.89, "first_layer_above_highest_ceramic_atom_angstrom": 1.91, "first_layer_to_nearest_ceramic_atom": {"Pt–O": {"least_angstrom": 2.03, "mean_angstrom": 2.69}, "Pt–Co": {"least_angstrom": 2.54, "mean_angstrom": 3.11}, "Pt–Pt": {"least_angstrom": 2.6, "mean_angstrom": 3.09}}, "in_the_top_angstrom_of_a_cell_of_the_bare_face": "1 O, 1 Co and 1 Pt", "area_angstrom2": 69.0, "film_principal_strains": [0.0426, -0.0451], "angle_as_laid_between_film_shortest_in_plane_bond_and_face_shortest_repeat_degrees": 47.5, "k_mesh": [3, 3, 1], "crystals": ["PtCoO₂ is indexed in R-3m, with a = 2.811 Å, c = 17.763 Å, as DFT relaxed it. It started from the Materials Project's entry mp-19210, which PET-MAD relaxed first."], "structure_relaxed_by_PET_MAD": {"cell_angstrom": [[5.623, 6.14, 0.0], [-5.623, 6.14, 0.0], [0.0, 0.0, 26.951]], "elements": ["O", "O", "O", "O", "Co", "Co", "Co", "Co", "Pt", "Pt", "Pt", "Pt", "O", "O", "O", "O", "O", "O", "O", "O", "Co", "Co", "Co", "Co", "Pt", "Pt", "Pt", "Pt", "O", "O", "O", "O", "O", "O", "O", "O", "Co", "Co", "Co", "Co", "Pt", "Pt", "Pt", "Pt", "O", "O", "O", "O", "O", "O", "O", "O", "Co", "Co", "Co", "Co", "Pt", "Pt", "Pt", "Pt", "O", "O", "O", "O", "Pt", "Pt", "Pt", "Pt", "Pt", "Pt", "Pt", "Pt", "Pt", "Pt", "Pt", "Pt", "Pt", "Pt", "Pt", "Pt", "Pt", "Pt", "Pt", "Pt", "Pt", "Pt", "Pt", "Pt", "Pt", "Pt", "Pt", "Pt", "Pt", "Pt", "Pt", "Pt", "Pt", "Pt", "Pt", "Pt"], "positions_angstrom": [[2.811, 3.188, 5.5], [-0.001, 3.188, 5.5], [-0.001, 9.327, 5.5], [-2.812, 3.188, 5.5], [-1.407, 10.397, 6.016], [1.405, 4.258, 6.016], [1.405, 10.397, 6.016], [-1.407, 4.258, 6.016], [-2.812, 7.451, 6.072], [-0.001, 1.312, 6.072], [-0.001, 7.451, 6.072], [2.811, 7.451, 6.072], [2.811, 5.479, 6.495], [-0.001, 5.479, 6.495], [-0.001, 11.619, 6.495], [-2.812, 5.479, 6.495], [-1.406, 9.992, 7.828], [1.406, 3.852, 7.828], [1.406, 9.992, 7.828], [-1.406, 3.852, 7.828], [2.811, 5.004, 8.325], [-0.0, 5.004, 8.325], [-0.0, 11.143, 8.325], [-2.811, 5.004, 8.325], [-1.405, 8.072, 8.358], [1.406, 1.933, 8.358], [1.406, 8.072, 8.358], [-1.405, 1.933, 8.358], [-1.406, 6.148, 8.867], [-4.217, 6.148, 8.867], [1.406, 6.148, 8.867], [4.217, 6.148, 8.867], [2.811, 4.507, 10.158], [0.004, 4.507, 10.158], [-0.001, 10.639, 10.158], [-2.807, 4.499, 10.158], [4.215, 5.639, 10.696], [1.407, 5.654, 10.706], [-4.216, 5.631, 10.68], [-1.401, 5.639, 10.695], [-2.796, 8.711, 10.658], [-0.013, 2.571, 10.658], [0.005, 8.712, 10.704], [2.809, 8.712, 10.704], [-2.804, 6.776, 11.2], [-0.004, 0.636, 11.201], [-0.003, 6.788, 11.246], [2.817, 6.788, 11.247], [4.232, 5.133, 12.529], [1.409, 5.154, 12.534], [-4.213, 5.122, 12.5], [-1.413, 5.133, 12.53], [-2.838, 6.308, 13.042], [0.036, 0.168, 13.041], [-0.019, 6.264, 13.104], [2.838, 6.264, 13.105], [-1.439, 9.353, 13.055], [1.409, 3.196, 12.909], [1.408, 9.356, 13.106], [-1.366, 3.213, 13.054], [-1.463, 7.408, 13.581], [-4.214, 7.447, 13.431], [1.408, 7.402, 13.564], [4.279, 7.407, 13.58], [-0.398, 17.11, 15.296], [1.414, 15.136, 15.535], [-2.201, 19.148, 15.5], [-2.436, 15.311, 15.524], [-0.606, 13.019, 15.502], [-4.22, 17.295, 15.385], [1.407, 19.152, 15.542], [3.22, 17.117, 15.299], [-0.375, 21.446, 15.526], [-0.431, 19.362, 17.524], [1.408, 17.292, 17.444], [3.303, 15.249, 17.483], [-2.317, 17.336, 17.476], [-0.485, 15.248, 17.48], [1.41, 13.188, 17.425], [-4.215, 15.291, 17.515], [-2.376, 13.223, 17.524], [-0.487, 11.199, 17.476], [-0.463, 17.35, 19.488], [1.411, 15.304, 19.488], [-2.337, 19.397, 19.488], [-2.337, 15.304, 19.488], [-0.463, 13.258, 19.488], [-4.212, 17.35, 19.488], [1.411, 19.397, 19.488], [3.285, 17.35, 19.488], [-0.463, 21.444, 19.488], [-0.463, 19.397, 21.451], [1.411, 17.351, 21.451], [3.285, 15.304, 21.451], [-2.337, 17.351, 21.451], [-0.463, 15.304, 21.451], [1.411, 13.258, 21.451], [-4.212, 15.304, 21.451], [-2.337, 13.258, 21.451], [-0.463, 11.211, 21.451]]}, "structure_relaxed_by_DFT": {"cell_angstrom": [[5.623, 6.14, 0.0], [-5.623, 6.14, 0.0], [0.0, 0.0, 26.951]], "elements": ["O", "O", "O", "O", "Co", "Co", "Co", "Co", "Pt", "Pt", "Pt", "Pt", "O", "O", "O", "O", "O", "O", "O", "O", "Co", "Co", "Co", "Co", "Pt", "Pt", "Pt", "Pt", "O", "O", "O", "O", "O", "O", "O", "O", "Co", "Co", "Co", "Co", "Pt", "Pt", "Pt", "Pt", "O", "O", "O", "O", "O", "O", "O", "O", "Co", "Co", "Co", "Co", "Pt", "Pt", "Pt", "Pt", "O", "O", "O", "O", "Pt", "Pt", "Pt", "Pt", "Pt", "Pt", "Pt", "Pt", "Pt", "Pt", "Pt", "Pt", "Pt", "Pt", "Pt", "Pt", "Pt", "Pt", "Pt", "Pt", "Pt", "Pt", "Pt", "Pt", "Pt", "Pt", "Pt", "Pt", "Pt", "Pt", "Pt", "Pt", "Pt", "Pt", "Pt", "Pt"], "positions_angstrom": [[2.811, 3.188, 5.5], [-0.001, 3.188, 5.5], [-0.001, 9.327, 5.5], [-2.812, 3.188, 5.5], [-1.407, 10.397, 6.016], [1.405, 4.258, 6.016], [1.405, 10.397, 6.016], [-1.407, 4.258, 6.016], [-2.812, 7.451, 6.072], [-0.001, 1.312, 6.072], [-0.001, 7.451, 6.072], [2.811, 7.451, 6.072], [2.811, 5.479, 6.495], [-0.001, 5.479, 6.495], [-0.001, 11.619, 6.495], [-2.812, 5.479, 6.495], [-1.406, 9.992, 7.828], [1.406, 3.852, 7.828], [1.406, 9.992, 7.828], [-1.406, 3.852, 7.828], [2.811, 5.004, 8.325], [0.0, 5.004, 8.325], [0.0, 11.143, 8.325], [-2.811, 5.004, 8.325], [-1.405, 8.072, 8.358], [1.406, 1.933, 8.358], [1.406, 8.072, 8.358], [-1.405, 1.933, 8.358], [-1.406, 6.148, 8.867], [-4.217, 6.148, 8.867], [1.406, 6.148, 8.867], [4.217, 6.148, 8.867], [2.808, 4.499, 10.164], [0.003, 4.499, 10.164], [-0.002, 10.633, 10.16], [-2.809, 4.493, 10.16], [4.211, 5.639, 10.704], [1.406, 5.651, 10.72], [-4.216, 5.633, 10.683], [-1.399, 5.639, 10.704], [-2.802, 8.706, 10.666], [-0.009, 2.566, 10.666], [0.008, 8.704, 10.688], [2.804, 8.704, 10.688], [-2.802, 6.777, 11.198], [-0.008, 0.638, 11.198], [0.001, 6.791, 11.238], [2.812, 6.791, 11.238], [4.228, 5.134, 12.525], [1.406, 5.161, 12.547], [-4.216, 5.121, 12.485], [-1.415, 5.134, 12.526], [-2.852, 6.295, 13.038], [0.042, 0.156, 13.038], [-0.032, 6.273, 13.125], [2.845, 6.273, 13.124], [-1.437, 9.332, 12.975], [1.406, 3.194, 12.909], [1.406, 9.339, 13.026], [-1.372, 3.192, 12.975], [-1.48, 7.424, 13.547], [-4.216, 7.446, 13.392], [1.406, 7.416, 13.559], [4.293, 7.424, 13.547], [-0.404, 17.642, 15.47], [1.406, 15.678, 15.497], [-2.264, 19.686, 15.5], [-2.36, 15.74, 15.42], [-0.545, 13.54, 15.499], [-4.212, 17.679, 15.407], [1.411, 19.736, 15.586], [3.218, 17.638, 15.466], [-0.444, 21.881, 15.418], [-0.447, 19.673, 17.523], [1.41, 17.604, 17.517], [3.301, 15.568, 17.464], [-2.347, 17.629, 17.479], [-0.484, 15.568, 17.465], [1.408, 13.535, 17.393], [-4.214, 15.601, 17.468], [-2.358, 13.534, 17.524], [-0.458, 11.489, 17.478], [-0.466, 17.577, 19.441], [1.409, 15.53, 19.441], [-2.34, 19.623, 19.441], [-2.34, 15.53, 19.441], [-0.466, 13.484, 19.441], [-4.214, 17.577, 19.441], [1.409, 19.623, 19.441], [3.283, 17.577, 19.441], [-0.466, 21.67, 19.441], [-0.466, 19.623, 21.404], [1.409, 17.577, 21.404], [3.283, 15.53, 21.404], [-2.34, 17.577, 21.404], [-0.466, 15.53, 21.404], [1.409, 13.484, 21.404], [-4.214, 15.53, 21.404], [-2.34, 13.484, 21.404], [-0.466, 11.437, 21.404]]}, "run_times": ["search of a film's placings with PET-MAD (100 atoms): 129 s on 16 vCPUs (AMD EPYC).", "r²SCAN+rVV10 relaxation of a slab, 5 runs (36 to 100 atoms): 37 to 441 s each on 16 vCPUs (AMD EPYC)."]}